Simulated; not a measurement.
{"formula": "SrCa2US6", "space_group": "R3", "property": "effective masses", "method": {"name": "r²SCAN+rVV10 without spin–orbit coupling or phonons, as the bare bands' conductivity masses, averaged over each edge's carriers at 300 K", "program": "The DFT code and BoltzTraP2 26.3.1"}, "notes": ["A carrier's mass is the harmonic mean over directions.", "The distance to the next band is the least at one k-point, among the states within 0.1 eV of the edge.", "A density-of-states mass gives the effective density of states at 300 K, and can lie under the conductivity mass where a band isn't parabolic.", "Values are capped at 50 mₑ. A heavier mass is only rough, and the interpolation's noise can make it far too light.", "In reality an actinide's 5f bands are much changed by spin–orbit coupling and by correlation, which are left out, so the figures for any edge that is made of them are only a rough guide.", "Coordinates of k are in the reciprocal axes of the conventional cell.", "The remaining notes are on the crystal's structure and ground state.", "The gap in r²SCAN+rVV10 is typically 20 to 30% too narrow, by our tests.", "With spin–orbit coupling a gap in r²SCAN+rVV10 is usually too narrow, so it needn't be nearer the real one than the gap without."], "caution": "Some of these results are doubtful; see the notes after them.", "values": {"electron_mass_mₑ": "over 50", "electron_masses_by_direction_mₑ": {"in the ab plane": "over 50", "along c": "over 50"}, "electron_density_of_states_mass_mₑ": 41, "effective_density_of_conduction_states_at_300_K_per_cm3": 6.5e+21, "conduction_bottom_at": "zone-boundary point k = (0, 0.5, 1)", "distance_to_the_next_conduction_band_eV": 0.32, "hole_mass_mₑ": 4.8, "hole_masses_by_direction_mₑ": {"in the ab plane": 3.9, "along c": 8.8}, "hole_density_of_states_mass_mₑ": 11, "effective_density_of_valence_states_at_300_K_per_cm3": 8.7e+20, "valence_top_at": "near k = (0.27, 0.38, 0.38)", "distance_to_the_next_valence_band_eV": 0.01}, "structure": {"cell": {"a": 7.01, "c": 18.607}, "sites": [["Sr", "3a", 0, 0, 0], ["Ca", "3a", 0, 0, 0.2025], ["Ca", "3a", 0, 0, 0.7172], ["U", "3a", 0, 0, 0.5164], ["S", "9b", 0.0411, 0.3428, 0.1091], ["S", "9b", 0.0617, 0.686, 0.2703]], "relaxed_in": "r²SCAN+rVV10", "starting_structure": "a calculated one from the Alexandria database"}, "ground_state": {"method": "r²SCAN+rVV10", "program": "dft", "energy_above_hull_meV_per_atom": 115, "magnetic_order": "none"}, "notes_on_the_results": {"notes": ["The conduction band comes within 0.02 eV of its bottom at a point near k = (0.27, 0.38, 0.38) too.", "Electrons, whose edge lies at the zone-boundary point k = (0, 0.5, 1): 2000 mₑ in the ab plane and 8000 along c, with a harmonic mean of 2600. Their band comes within 0.02 eV of that edge at a point near k = (0.27, 0.38, 0.38), where the gap counts as direct. Their density-of-states mass, with all bands and valleys, is 40.8 mₑ. At the edge's own wavevector, the next band lies 0.39 eV higher. Among the states within 0.1 eV of the edge, that vertical distance falls to about 0.32 eV.", "The gap of these bands, 1.32 eV, is well under HSE06's with spin–orbit coupling, 2.22, so their edges may be other states than the real ones, or have other shapes."], "on_the_method": {"known_error": "We have no test on bands as narrow as its electrons' and holes', whose masses depend strongly on the functional, and whose real carriers often hop as small polarons."}}, "run_times": {"this_property": ["r²SCAN+rVV10 single point with band energies, 2 runs (10 atoms, 50 k-points): 18 s (bands at 1 k-point) and 27 s (bands at 40 k-points) on 4 vCPUs (Intel Xeon).", "r²SCAN+rVV10 single point with band energies, 4 runs (10 atoms, 50 k-points): from 10 s (bands at 71 k-points) to 36 s (bands at 279 k-points) on 16 vCPUs (Intel Xeon), summing to 1.9 min.", "BoltzTraP2, band interpolation and Boltzmann transport (10 atoms, 7 bands, 354 irreducible k-points): 8 s on 4 vCPUs (Intel Xeon).", "Together these used 34 vCPU-minutes."]}}